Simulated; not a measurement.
{"formula": "Sn6TeSe5", "space_group": "C2/m", "property": "optical response and colour of a metal", "method": {"name": "r²SCAN+rVV10", "program": "dft", "known_error": "In our tests on 21 metals, its reflectance near 633 nm missed the measured one by 4 percentage points in the median, but by 19 to 28 in copper, TiN and AuAl₂, and in an earlier test by 38 in VN."}, "notes": ["The spectrum is that of independent particles, without local fields or spin–orbit coupling. The free electrons' damping isn't calculated, but taken as 0.1 eV. The transitions between bands are smeared by 0.1 eV, and their lifetimes, which would smooth peaks and dips, are left out.", "A reflectance is a flat surface's at normal incidence, and the colour is that of its mirror reflection in daylight. They and ε are means over polarisations. The film is free-standing and has that mean ε, and the sunlight is AM1.5G. The sphere is far smaller than the wavelength, and a value for a range is a mean over photon energy.", "The remaining notes are on the crystal's structure and ground state.", "The ground state's two gaps alone don't show whether spin–orbit coupling has inverted the bands."], "caution": "Some of these results are doubtful; see the notes after them.", "values": {"unscreened_plasma_energy_of_free_electrons_eV": null, "polarisation_of_plasmon_and_onset": "none, as they are those of the mean ε", "lowest_plasmon_eV": null, "interband_onset_eV": null, "reflectance_percent": {"450 nm": 66, "550 nm": 67, "633 nm": 63, "650 nm": 62}, "permittivity_at_633_nm": {"ε1": 12, "ε2": 44}, "interband_ε2": {"0.5 eV": 18, "0.75 eV": 18, "1 eV": 25, "1.25 eV": 30, "1.5 eV": 37, "2 eV": 44, "3 eV": 19, "5 eV": 3.8}, "colour_CIELAB": {"L*": 85, "a*": -4, "b*": 0, "C*": 4}, "sunlight_absorbed_by_an_opaque_piece_percent": 39, "daylight_through_a_10_nm_film_percent": 9, "width_of_hyperbolic_range_eV": 0.0, "absorption_of_a_small_sphere_in_water_um2_per_um3": {"400 to 700 nm": 8.5, "700 to 1350 nm": 2.0}, "mean_interband_ε2_from_800_to_2500_nm": 25}, "structure": {"cell": {"a": 7.384, "b": 12.852, "c": 7.402, "beta": 109.66}, "sites": [["Sn", "4i", 0.2566, 0, 0.7407], ["Sn", "8j", 0.2433, 0.328, 0.7463], ["Te", "2a", 0, 0, 0], ["Se", "2d", 0, 0.5, 0.5], ["Se", "4g", 0, 0.3306, 0], ["Se", "4h", 0, 0.1602, 0.5]], "relaxed_in": "r²SCAN+rVV10", "starting_structure": "a calculated one from the Alexandria database"}, "ground_state": {"method": "r²SCAN+rVV10", "program": "dft", "energy_above_hull_meV_per_atom": 44, "magnetic_order": "none"}, "notes_on_the_results": {"notes": ["In this method it is a semimetal, whose few free carriers depend on how the Fermi level is smeared. Their plasma energy comes out about 0.5 eV, which is too rough to count as a value, and the plasmon gets none either.", "Up to 8 eV, the mean ε₂ of the transitions between bands has local peaks of 46 at 2.1 eV and 4.7 at 7.2 eV. It is already over 1 at 0.3 eV, the lowest energy that is looked at, so no onset is given.", "The absorption of a small sphere of it in water has no strong, clear peak between 0.5 and 5 eV, but rises to 132 μm² per μm³ by 5 eV. The sphere's plasmon needs ε₁ near −3.5 and a small ε₂.", "The remaining notes are on the crystal's structure and ground state.", "The ground state's bands, in r²SCAN+rVV10, touch or overlap only slightly, and that functional can close a real gap."]}, "run_times": {"this_property": ["r²SCAN+rVV10 single point with independent-particle optics (12 atoms, 108 k-points, 91 empty bands): 29 min on 16 vCPUs (AMD EPYC)."]}}